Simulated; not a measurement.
{"formula": "CsTiSnCl6", "space_group": "C2", "property": "band gap", "method": {"name": "HSE06, without phonons or spin–orbit coupling, but for the values that name the coupling", "program": "dft", "known_error": "In our tests on 44 magnetic insulators of 3d metals, HSE06 missed the measured gap, mostly an edge of absorption, by 0.7 eV on average, and was usually too wide."}, "notes": ["The least direct gap is taken within one spin.", "HSE06's band edges were sought on its k-mesh, at points where the ground state's bands lie at or near their edges, and where its own levels pointed to a narrower gap. So a place that symmetry doesn't fix is usually taken from those bands, and is only rough.", "Excitations within a partly filled d shell can absorb light far below this gap.", "That is with the moments along c, and is only an estimate, since a magnet's band edges may be other states in the two methods.", "Coordinates of k are in the reciprocal axes of the conventional cell.", "The remaining notes are on the crystal's structure and ground state.", "r²SCAN+U+rVV10 can choose the wrong magnetic order, or give one to a crystal that really has none.", "A U can give moments to a compound with one d electron that really has none, as it does the metal SrVO₃, and VO₂, whose ions really pair.", "With a U, an order of the d orbitals can distort a crystal far more than it really does."], "caution": "The crystal's structure or ground state is in some doubt; see the notes after the results.", "values": {"band_gap_eV": 2.75, "gap_type": "indirect", "valence_top_at": "zone-boundary point k = (0, 1, 0.5)", "conduction_bottom_at": "near k = (0.5, 0, −0.09)", "least_direct_gap_eV": 2.8, "least_direct_gap_at": "zone-boundary point k = (0.5, 0.5, 0)", "band_gap_with_spin_orbit_eV": 2.75, "sizes_of_the_largest_moments_within_atomic_spheres_μB": {"Ti": 0.82}}, "structure": {"cell": {"a": 7.651, "b": 10.739, "c": 7.038, "beta": 93.76}, "sites": [["Cs", "2a", 0, 0, 0], ["Ti", "2b", 0, 0.3372, 0.5], ["Sn", "2b", 0, 0.7007, 0.5], ["Cl", "4c", 0.1436, 0.5088, 0.6869], ["Cl", "4c", 0.1896, 0.1901, 0.6905], ["Cl", "4c", 0.2063, 0.3276, 0.26]], "relaxed_in": "r²SCAN+U+rVV10 (U = 1.4 eV on Ti)", "starting_structure": "a calculated one from the Alexandria database"}, "ground_state": {"method": "r²SCAN+U+rVV10", "program": "dft", "energy_above_hull_meV_per_atom": 62, "band_gap_eV": 1.79, "band_gap_with_spin_orbit_eV": 1.78, "magnetic_order": "ferromagnetic", "kind_of_order_is_decided_in_this_method": false}, "notes_on_the_results": {"notes": ["Both edges belong to the majority spin.", "Spin–orbit coupling doesn't change the gap in r²SCAN+U+rVV10 on this structure, and so is taken not to change HSE06's.", "The remaining notes are on the crystal's structure and ground state.", "The crystal's relaxation moved far from the starting structure.", "The crystal's relaxation began in space group P312 with 9 atoms in the primitive cell, and didn't keep that symmetry.", "The magnetic order is undecided, since the lowest states are too close to rank with confidence."]}, "run_times": {"this_property": ["HSE06 single point with band energies (9 atoms, 24 k-points, bands at 4 k-points, spin-polarised): 55 s on 16 vCPUs (Intel Xeon)."]}}